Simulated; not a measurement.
{"formula": "CsTlHfCl6", "space_group": "P-31c", "property": "electric field gradients and quadrupole couplings", "method": {"name": "r²SCAN+rVV10", "program": "dft", "known_error": "In our tests on 74 crystals, 83 quadrupole couplings of various elements lay typically 10% from the measured ones, and within 25% four times in five, though small ones can be far off."}, "notes": ["The gradients are for atoms at rest. Vzz is the tensor's principal value of largest size. A coupling is the size of eQVzz/h, for the isotope's tabulated quadrupole moment Q (Stone, IAEA, INDC(NDS)-0833, 2021).", "Spin–orbit coupling is left out, which can move the gradients at and beside Tl and Hf. In our tests it moved some heavy elements' by next to nothing, and Bi's in Bi₂Se₃ by over half.", "We haven't compared a gradient at Tl with measurement, so the known error doesn't cover it.", "The remaining notes are on the crystal's structure and ground state.", "The gap of a halide in r²SCAN+rVV10 is typically 25 to 35% too narrow, by our tests.", "With spin–orbit coupling a gap in r²SCAN+rVV10 is usually too narrow, so it needn't be nearer the real one than the gap without."], "structure": {"cell": {"a": 7.762, "c": 12.079}, "sites": [["Cs", "2b", 0, 0, 0], ["Tl", "2c", "1/3", "2/3", 0.25], ["Hf", "2d", "2/3", "1/3", 0.25], ["Cl", "12i", 0.069, 0.4149, 0.6326]], "relaxed_in": "r²SCAN+rVV10", "starting_structure": "a calculated one from the Alexandria database"}, "values": {"sites": {"Cs": {"Vzz_1e21_V_per_m2": 4.55, "asymmetry": 0.0, "isotope": "133Cs", "quadrupole_coupling_size_MHz": 0.378, "highest_NQR_line_MHz": 0.081}, "Tl": {"Vzz_1e21_V_per_m2": 6.39, "asymmetry": 0.0}, "Hf": {"Vzz_1e21_V_per_m2": 0.46, "asymmetry": 0.0, "isotope": "177Hf", "quadrupole_coupling_size_MHz": 37.4, "highest_NQR_line_MHz": 8.01}, "Cl": {"Vzz_1e21_V_per_m2": 6.04, "asymmetry": 0.3, "Vzz_axis": "towards a neighbouring Hf", "isotope": "35Cl", "quadrupole_coupling_size_MHz": 11.9, "highest_NQR_line_MHz": 6.06}}}, "ground_state": {"method": "r²SCAN+rVV10", "program": "dft", "energy_above_hull_meV_per_atom": 90, "magnetic_order": "none"}, "notes_on_the_results": {"notes": ["By Löwdin's projections, Cl's p orbital along the axis of Vzz holds 1.74 electrons, and the two across it 1.84 each on average. These counts move charge from anions to cations, so they compare only between sites with like neighbours, and to about 0.03 electron. In our tests an imbalance of under 0.2 electron followed the gradient poorly."]}, "run_times": {"this_property": ["r²SCAN+rVV10 single point with electric field gradients (18 atoms, 75 k-points): 9 s on 16 vCPUs (Intel Xeon).", "r²SCAN+rVV10 single point (18 atoms, 75 k-points): 31 s on 16 vCPUs (Intel Xeon).", "Together these used 11 vCPU-minutes."]}}